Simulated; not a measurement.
{"formula": "HgAsP", "space_group": "P3m1", "property": "point defect", "of": {"defect": "As vacancy"}, "method": {"name": "r²SCAN+rVV10 supercell at one k-point, searched from several starting structures in PBEsol, corrected for its size, and set against HSE06's band edges", "program": "VASP 6.6.1, with our DFT code for the band edges and the permittivity, and pydefect 0.10.1 for the correction"}, "notes": ["Charges from +3 to −1 were calculated, in a supercell of 54 atoms whose images lie 10.2 Å apart. There, at one mean-value k-point, away from Γ, VASP relaxed 13 defect structures with PBEsol, and then, with r²SCAN+rVV10, the best at each charge that the defect held. A relaxation stops, often at its first step in the second functional, once it is predicted to gain under 4 meV more in the first or 8 meV in the second, and that gain is counted. One that runs out of steps may have up to 50 meV left. The size correction (after Kumagai and Oba) uses a static permittivity taken as 10.8 to 15.3 by axis. In our DFT code's perturbation theory with r²SCAN a polar vibration is too near zero in frequency to fix the permittivity, and that vibration is taken as real and very soft.", "The remaining notes are on the crystal's structure and ground state.", "Without spin–orbit coupling, a narrow gap in r²SCAN+rVV10 of a compound of Sb, Te, Hg or Tl can be too wide as well as too narrow."], "caution": "Some of these results are doubtful; see the notes after them.", "structure": {"cell": {"a": 3.414, "c": 7.417}, "sites": [["Hg", "1a", 0, 0, 0], ["As", "1b", "1/3", "2/3", 0.4239], ["P", "1c", "2/3", "1/3", 0.6001]], "relaxed_in": "r²SCAN+rVV10", "starting_structure": "a calculated one from the Alexandria database"}, "values": {"stable_charges": null, "transition_levels": null, "formation_energy_with_fermi_level_at_valence_band_top_eV": null, "formation_energy_with_fermi_level_in_mid_gap_eV": null}, "ground_state": {"method": "r²SCAN+rVV10", "program": "our DFT code", "energy_above_hull_meV_per_atom": 66, "magnetic_order": "none"}, "notes_on_the_results": {"notes": ["The perfect crystal gains by a distortion that a defect or a carrier set off in another calculation, so it is probably unstable at 0 K, and these numbers are for the undistorted form.", "The band edges are HSE06's, by our DFT code, 0.7 eV apart. Aligned by the mean electrostatic potential, HSE06's valence-band top lies 0.14 eV below r²SCAN+rVV10's, and its conduction-band bottom 0.06 eV above r²SCAN+rVV10's, whose gap is 0.51 eV with the supercell's settings. These values leave out spin–orbit coupling, which narrows the ground state's gap by 0.10 eV. Unless it is said below, a deep level stays put while those edges move, so its depth changes by that edge's shift.", "The defect's levels aren't settled, since at a charge of +3, +2 and −1 the whole cell rearranged. Started from the same rearrangement, the perfect supercell gains nothing that matters in PBEsol, so the rearrangement is the defect's own, and reaches too far for this cell.", "The study goes on without counting those runs of the defect, so none of the numbers below is settled. That leaves no calculated state at a charge of +3, +2 and −1, though one there may be stable. It may lie far lower, so any formation energy below may be far too high, and any charge beyond those that were calculated is a guess. As the Fermi level rises through the gap, the defect's charge goes from +1 to 0. (+1/0) lies 0.26 eV above the valence-band top and 0.46 eV below the conduction-band bottom.", "At a charge of +1, its 3 nearest P (at first 2.36 Å away) move about 0.35 Å outwards. At a charge of 0, with one unpaired electron and 62% of the atoms' spin on two P, its 3 nearest P (at first 2.36 Å away) move by 0.1 to 0.6 Å outwards.", "Formation energy, not settled: 2.18 eV with the Fermi level in mid-gap (1.91 eV at the valence-band top and 2.18 eV at the conduction-band bottom), under the conditions of growth that favour the defect most, with a chemical potential, counted from the element at 0 K, of 0.00 eV for As, in equilibrium with elemental As. These energies put the crystal 66 meV per atom above its competing phases of other formulas, so it is taken as level with them, which narrows the chemical potentials' range or fixes them.", "At a charge of +1 the defect can capture an electron from the conduction-band bottom, which frees 0.46 eV. Its luminescence isn't settled, since its levels aren't, so these numbers are only for information. The atoms then move, by 17.2 amu^½ Å in mass-weighted distance, and give 0.38 eV to phonons, so the emission peaks at 0.08 eV. By the forces that set off that motion, the phonons' mean energy is 11 meV, and so the Huang–Rhys factor is 33. That makes the band 0.16 eV wide at half its height in the cold, and 0.33 eV at 300 K. The two states' parabolas cross 0.00 eV up, which is the classical barrier to capture without light. Any error in HSE06's gap passes into these energies.", "At a charge of +3, +2, +1 and −1 at least one starting structure didn't settle, or rearranged the whole cell, and is left out.", "These further numbers aren't settled. States at a charge of +3, +2 and −1 aren't counted, since the whole cell rearranged. If they are counted, then by r²SCAN+rVV10's own states, at +3, +2, +1, 0 and −1, (+3/0) lies 0.30 eV above the valence-band top, (0/−1) lies 0.24 eV below the conduction-band bottom and the uncounted state at a charge of +2 misses being stable by 0.24 eV."], "on_the_method": {"known_error": "This sort of defect wasn't checked systematically, but donors' levels deeper than 0.1 eV were 0.4 eV from measured ones on average, and anion vacancies' 0.6 eV; formation energies were 0.5 eV off for Schottky and Frenkel pairs, nearly all in halides, and a like calculation of neutral oxygen vacancies was 0.8 eV off."}}, "run_times": {"this_property": ["Our DFT code, r²SCAN single point, 2 runs (3 atoms): 5 s (144 k-points) and 7 s (605 k-points) on 4 vCPUs (AMD EPYC).", "Our DFT code, r²SCAN single point with band energies, 2 runs (3 atoms, 405 k-points): 7 s (bands at 45 k-points) and 18 s (bands at 213 k-points) on 4 vCPUs (AMD EPYC).", "Our DFT code, HSE06 single point with band energies (3 atoms, 243 k-points, bands at 5 k-points): 56 s on 16 vCPUs (AMD EPYC).", "Our DFT code, r²SCAN single point with band energies (3 atoms, 243 k-points, bands at 4 k-points): 6 s on 4 vCPUs (AMD EPYC).", "Our DFT code, r²SCAN DFPT Γ-point phonons, permittivity and Born charges with their ground state (3 atoms, 405 k-points, 1,944-point k-mesh for the density and further k-points of its own for the field's response): 2.0 min on 4 vCPUs (AMD EPYC).", "pydefect, finite-size charge corrections, 16 runs: 2 to 3 s each on 4 vCPUs, summing to 40 s.", "Its runs, timed or not, include those on the perfect crystal, and any on an element, but not those behind its hull of competing phases."]}}